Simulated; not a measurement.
{"formula": "Sc2ZrRh", "space_group": "Imm2", "property": "relaxed structure and formation energy", "method": {"name": "r²SCAN", "program": "dft", "known_error": "On alloys and other crystals with few anions or none in our tests, it missed measured formation enthalpies by 0.05 eV per atom and volumes by 1.5% on average. Its competing phases and elements may have used any of our builds. Put on one zero, their energies agreed within 0.13 meV per atom in nine of ten, but about one magnetic run in fifty ended in another state."}, "notes": ["A learned potential took the relaxation's first steps, and DFT finished it. No distortion of lower symmetry was looked for, except any that an order of spins or orbitals brings, so the crystal may be unstable against one.", "The hull is built from a list of measured and predicted phases of these elements, in the same method. Most of those were relaxed by a learned potential and then loosely by DFT, which in a few left the potential's cell as it was.", "In our tests the cohesive energies of 22 transition metals missed by 0.4 eV per atom on average, and a compound carries its elements' errors in proportion.", "The states at the Fermi level are averaged over about 0.1 eV.", "A label such as Sc1 counts that element's sites, in the structure's order.", "The formation energy is relative to hcp Sc (ferromagnetic in r²SCAN, unlike the real metal; the moments lower that metal by about 40 meV per Sc atom), ω-Zr (lower in r²SCAN than its usual form) and fcc Rh.", "Our list of phases has no other structure of this formula, so none was compared."], "structure": {"cell": {"a": 3.393, "b": 4.881, "c": 9.838}, "sites": [["Sc", "2a", 0, 0, 0], ["Sc", "2b", 0, 0.5, 0.2087], ["Zr", "2a", 0, 0, 0.4196], ["Rh", "2b", 0, 0.5, 0.7114]], "relaxed_in": "r²SCAN", "before_relaxation": {"source": "a calculated one from the Alexandria database", "space_group": "Imm2", "cell": {"a": 3.393, "b": 4.871, "c": 9.881}, "sites": [["Sc", "2a", 0, 0, 0], ["Sc", "2b", 0, 0.5, 0.2109], ["Zr", "2a", 0, 0, 0.4255], ["Rh", "2b", 0, 0.5, 0.7134]]}}, "values": {"formation_energy_eV_per_atom": -0.498, "energy_above_hull_meV_per_atom": 58, "cohesive_energy_eV_per_atom": 5.29, "band_gap_eV": 0.0, "states_at_fermi_level_per_eV_per_atom": 0.8, "unenhanced_sommerfeld_coefficient_mJ_per_K2_per_mol_of_atoms": 1.88, "density_g_per_cm3": 5.79, "volume_Å3_per_atom": 20.37, "magnetic_order": "none", "dimensions_of_bonding": 3, "is_polar": true, "nearest_neighbours_Å": {"Zr–Rh": 2.66, "Sc–Rh": 2.68}, "neighbours": {"Sc1": "2 Rh at 2.68 Å (78° apart), 4 Zr at 3.08 Å and 6 Sc (2 at 3.19, 2 at 3.33 and 2 at 3.39 Å)", "Sc2": "4 Rh at 2.97 Å, 6 Sc (2 at 3.19, 2 at 3.33 and 2 at 3.39 Å) and 4 Zr (2 at 3.20 and 2 at 3.31 Å)", "Zr": "2 Rh at 2.66 Å (79° apart), 8 Sc (4 at 3.08, 2 at 3.20 and 2 at 3.31 Å) and 2 Zr at 3.39 Å", "Rh": "2 Zr at 2.66 Å and 6 Sc (2 at 2.68 and 4 at 2.97 Å)"}, "shortest_distances_of_other_pairs_Å": {"Rh–Rh": 3.39}, "lowest_mixture_of_other_formulas": [{"formula": "Sc11Rh4", "space_group": "Fm-3m", "share_of_atoms": 0.469, "formation_energy_eV_per_atom": -0.601, "structure_is_by_analogy": true}, {"formula": "ScZr8", "space_group": "P6/mmm", "share_of_atoms": 0.281, "formation_energy_eV_per_atom": -0.02, "structure_is_by_analogy": true}, {"formula": "ScRh", "space_group": "Pm-3m", "share_of_atoms": 0.25, "formation_energy_eV_per_atom": -1.075, "structure_is_from": "the Materials Project"}], "energy_above_that_mixture_meV_per_atom": 58}, "notes_on_the_results": {"notes": ["No lower state came from starting with parallel or opposed spins."]}, "run_times": {"relaxation_and_ground_state": ["The learned potential PET-MAD, first guess at the structure, which DFT may not use (4 atoms): 10 s on 4 vCPUs (Intel Xeon).", "r²SCAN single point, 8 runs: from 8 s (4 atoms, 120 k-points, spin-polarised) to 29 s (8 atoms, 216 k-points, spin-polarised, light settings) on 4 vCPUs (AMD EPYC), summing to 2.0 min.", "r²SCAN single point, 2 runs (8 atoms, 240 k-points, spin-polarised, light settings): 12 to 15 s each on 16 vCPUs (AMD EPYC).", "r²SCAN relaxation (4 atoms, 480 k-points, 5 steps): 23 s on 4 vCPUs (AMD EPYC).", "r²SCAN relaxation (4 atoms, 2,560 k-points, 5 steps): 20 s on 16 vCPUs (AMD EPYC).", "r²SCAN single point with band energies (4 atoms, 540 k-points, bands at 408 k-points): 18 s on 4 vCPUs (AMD EPYC).", "Together these used 24 vCPU-minutes."]}}